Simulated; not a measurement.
{"formula": "CaPt2O4", "space_group": "P4_2/mmc", "property": "electron–phonon coupling and superconductivity", "method": {"name": "An attempt at harmonic phonons and their coupling to the electrons by linear response in r²SCAN, without spin–orbit coupling, and then at the isotropic Eliashberg equations, with an assumed μ* of 0.13, the conventional value (arXiv:cond-mat/9604124), which we take at the phonons' root mean square energy", "program": "dft", "known_error": "In our tests on 39 superconductors it gave 0.3 to 5.5 times the measured transition temperature, and typically 1.3 times, on 20 its λ was typically 1.5 times the value inferred from experiment, and a few metals that hardly superconduct, or don't, got transitions of up to 12 K."}, "notes": ["The DFT code relaxed the crystal again in r²SCAN, where its volume is the same. Linear response gave its harmonic phonons and their coupling to the electrons, on a mesh that stands for a supercell 11 Å wide. The electrons' smearing of 0.4 eV, with which the phonons were calculated, can hide a weak charge-density wave. For the sums over the Fermi surface, the phonons and their coupling were interpolated onto a much denser mesh.", "The remaining notes are on the crystal's structure and ground state.", "Without a U, r²SCAN can turn an insulating oxide or halide with moments into a metal.", "r²SCAN can give a metal moments that are too large, or that the real one lacks, and can choose the wrong order."], "caution": "Some of these results are doubtful; see the notes after them.", "values": {"electron_phonon_coupling_lambda": null, "superconducting_temperature_K": null}, "structure": {"cell": {"a": 5.708, "c": 5.669}, "sites": [["Ca", "2c", 0, 0.5, 0], ["Pt", "4j", 0.2414, 0, 0], ["O", "8n", 0.2426, 0.2426, 0.25]], "relaxed_in": "r²SCAN", "starting_structure": "a calculated one from the Materials Project"}, "ground_state": {"method": "r²SCAN", "program": "dft", "energy_above_hull_meV_per_atom": 119, "magnetic_order": "ferromagnetic", "kind_of_order_is_decided_in_this_method": false}, "notes_on_the_results": {"notes": ["No value is given. The ground state has moments, which a run in PBEsol didn't keep, and this calculation is of the crystal without them.", "The run's numbers follow all the same. They may be far off.", "Coupling: λ = 0.71, with 0.83 states per eV per atom at r²SCAN's Fermi level. The density of states is averaged over much less than 0.1 eV, and a mean over that range differs from it. The phonons that couple have a logarithmic mean of 19.5 meV and a root mean square of 33.7 meV, so λ⟨ω²⟩ = 807 meV². That product goes inversely as the mass of the atoms that move, so it weighs light atoms most, and compares the strength of scattering only between crystals of like masses. The highest phonon is 78.6 meV.", "Phonons under 19.0 meV give half of λ. By wavevector, the 39% of the zone that couples most strongly gives half. The three lowest of the 42 branches give 28%. By the atoms that move, Ca gives 0.08, Pt gives 0.31 and O gives 0.32.", "Transition: the isotropic Eliashberg equations give 5.1 K with an assumed repulsion of μ* = 0.13 at the phonons' root mean square energy, 7.1 K with 0.10 and 3.6 K with 0.16. McMillan's formula gives 6.3 K, and Allen and Dynes's 6.5 K.", "The anisotropic equations, which let the gap vary over the Fermi surface as it can in a clean crystal, and follow the density of states away from the Fermi level, give 6.7 K. At a quarter of that temperature, the middle 90% of the states at the Fermi level have gaps of 0.83 to 1.25 meV, a spread of 40% of their mean.", "The coupling makes the electrons 1 + λ = 1.71 times as heavy, and with that their heat capacity over the temperature is γ = 23.53 mJ/(mol K²) per formula unit. The bands alone give a plasma energy of E = 3.0 eV and a Fermi speed of v = 0.23 × 10⁶ m/s, in the mean over directions. Without defects, the London penetration depth is then ħc√(1 + λ)/E = 87 nm. Mitrović's fit gives a superconducting gap of Δ = 0.793 meV for the isotropic transition, and so a coherence length of ħv/(πΔ(1 + λ)) = 35.7 nm.", "With an eighth of the points on the mesh for the Fermi surface, λ comes out within 1%, and the transition 0.2 K higher. The density of states on the mesh for the Fermi surface is 6% above the converged one, so λ is probably about as much too high. The figure that is given for the states at the Fermi level is the converged one, and not the mesh's. There were 2 runs, in which the phonons' mesh, the k-points and the Fermi surface's mesh stood for supercells of the following widths. At 11, 34 and 91 Å, the Fermi surface wasn't well resolved, and λ was 0.72. The run at 11, 34 and 137 Å gave this result. The phonons' own mesh wasn't refined. At q = (0.5, 0, 0) and q = (0.5, 0, 0.5) in the reciprocal axes of the cell that is given, where a distortion would double the primitive cell, the phonons are merely interpolated, so an instability there could be missed.", "The Fermi level lies on a narrow peak, where the density of states is 29% above its mean over about 0.2 eV either way. The smeared phonons don't feel that peak, and scattering would wash it out, so λ may be too high. Spin–orbit coupling is left out, which may matter with Pt.", "The remaining notes are on the crystal's structure and ground state.", "The magnetic order is undecided, since the lowest states are too close to rank with confidence.", "The moments vanish in a run with spin–orbit coupling, so the magnetic order that is given may exist only without it."]}, "run_times": {"this_property": ["r²SCAN single point, 2 runs (14 atoms): 7 s (48 k-points) and 17 s (432 k-points) on 4 vCPUs.", "r²SCAN relaxation, 2 runs (14 atoms): 8 s (200 k-points, 6 steps) and 12 s (432 k-points, 5 steps) on 16 vCPUs (AMD EPYC).", "r²SCAN DFPT electron–phonon coupling with its ground state, Boltzmann resistivity and Eliashberg equations, 2 runs (14 atoms, 216 k-points, 8-point q-mesh): 45 min (4,096-point fine k- and q-mesh) and 63 min (13,824-point fine k- and q-mesh) on 60 vCPUs (Intel Xeon).", "Together these used 108 vCPU-hours."]}}